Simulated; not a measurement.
{"formula": "Cs2SnBr2Cl2", "space_group": "I4/mmm", "property": "effective masses", "method": {"name": "r²SCAN+rVV10 without spin–orbit coupling or phonons, as the bare bands' conductivity masses, averaged over each edge's carriers at 300 K", "program": "The DFT code and BoltzTraP2 26.3.1", "known_error": "In our tests against HSE06 with spin–orbit coupling, r²SCAN's mean masses were 8% off for the electrons of 12 semiconductors and 13% off for the holes of nine, which were mostly too light."}, "notes": ["A carrier's mass is the harmonic mean over directions.", "The distance to the next band is the least at one k-point, among the states within 0.1 eV of the edge.", "Spin–orbit coupling on its heavy atoms can change the masses markedly.", "Values are capped at 50 mₑ. A heavier mass is only rough, and the interpolation's noise can make it far too light.", "Coordinates of k are in the reciprocal axes of the conventional cell.", "The remaining notes are on the crystal's structure and ground state.", "The gap of a halide in r²SCAN+rVV10 is typically 25 to 35% too narrow, by our tests.", "With spin–orbit coupling a gap in r²SCAN+rVV10 is usually too narrow, so it needn't be nearer the real one than the gap without."], "values": {"electron_mass_mₑ": 0.35, "electron_masses_by_direction_mₑ": {"in the ab plane": 0.24, "along c": 3.7}, "electron_density_of_states_mass_mₑ": 0.8, "effective_density_of_conduction_states_at_300_K_per_cm3": 1.8e+19, "conduction_bottom_at": "zone-boundary point k = (0.5, 0.5, 0)", "distance_to_the_next_conduction_band_eV": 0.0, "hole_mass_mₑ": 0.23, "hole_masses_by_direction_mₑ": {"in the ab plane": 0.15, "along c": "over 50"}, "hole_density_of_states_mass_mₑ": 0.78, "effective_density_of_valence_states_at_300_K_per_cm3": 1.7e+19, "valence_top_at": "zone-boundary point k = (0.5, 0.5, 0)", "distance_to_the_next_valence_band_eV": 2.36}, "structure": {"cell": {"a": 5.502, "c": 17.894}, "sites": [["Cs", "4e", 0, 0, 0.3637], ["Sn", "2a", 0, 0, 0], ["Br", "4e", 0, 0, 0.165], ["Cl", "4c", 0, 0.5, 0]], "relaxed_in": "r²SCAN+rVV10", "starting_structure": "a calculated one, made by putting other elements into a structure from the Materials Project or the Crystallography Open Database and relaxing it with the learned potential PET-OMat"}, "ground_state": {"method": "r²SCAN+rVV10", "program": "dft", "energy_above_hull_meV_per_atom": 7, "magnetic_order": "none"}, "notes_on_the_results": {"notes": ["Holes, whose edge lies at the zone-boundary point k = (0.5, 0.5, 0): 0.15 mₑ in the ab plane and 5400 along c, with a harmonic mean of 0.23. Their density-of-states mass, with all bands and valleys, is 0.78 mₑ. At the edge's own wavevector, the next band lies 2.46 eV lower. Among the states within 0.1 eV of the edge, that vertical distance falls to about 2.36 eV."]}, "run_times": {"this_property": ["r²SCAN+rVV10 single point with band energies, 2 runs (7 atoms, 32 k-points): 6 s (bands at 1 k-point) and 10 s (bands at 30 k-points) on 4 vCPUs (AMD EPYC).", "r²SCAN+rVV10 single point with band energies, 5 runs (7 atoms, 32 k-points): from 7 s (bands at 101 k-points) to 10 s (bands at 320 k-points) on 16 vCPUs (AMD EPYC), summing to 44 s.", "BoltzTraP2, band interpolation and Boltzmann transport (7 atoms, 3 bands, 529 irreducible k-points): 9 s on 4 vCPUs (Intel Xeon).", "Together these used 13 vCPU-minutes."]}}